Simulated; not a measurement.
{"formula": "TiVSe3", "space_group": "R-3", "property": "relaxed structure and formation energy", "method": {"name": "r²SCAN", "program": "dft", "known_error": "On compounds other than oxides and halides in our tests, it missed measured formation enthalpies by 0.06 eV per atom and volumes by 1.6% on average. Its competing phases and elements may have used any of our builds. Put on one zero, their energies agreed within 0.13 meV per atom in nine of ten, but about one magnetic run in fifty ended in another state."}, "notes": ["A learned potential took the relaxation's first steps, and DFT finished it. No distortion of lower symmetry was looked for, except any that an order of spins or orbitals brings, so the crystal may be unstable against one.", "The hull is built from a list of measured and predicted phases of these elements, in the same method. Most of those were relaxed by a learned potential and then loosely by DFT, which in a few left the potential's cell as it was.", "In our tests the cohesive energies of 22 transition metals missed by 0.4 eV per atom on average, and a compound carries its elements' errors in proportion.", "The formation energy is relative to ω-Ti (lower in r²SCAN than its usual form), bcc V and trigonal Se.", "Our list of phases has no other structure of this formula, so none was compared.", "Its gap is called direct or indirect in the zone of the magnetic cell, which is twice as large as the crystal's primitive cell and folds its bands.", "r²SCAN can choose the wrong magnetic order, or give one to a crystal that really has none."], "caution": "Some of these results are doubtful; see the notes after them.", "values": {"formation_energy_eV_per_atom": -1.173, "energy_above_hull_meV_per_atom": 44, "cohesive_energy_eV_per_atom": 4.56, "band_gap_eV": 0.27, "gap_is_direct": false, "least_direct_gap_eV": 0.32, "density_g_per_cm3": 5.4, "volume_Å3_per_atom": 20.65, "magnetic_order": "antiferromagnetic", "kind_of_order_is_decided_in_this_method": true, "net_moment_μB_per_formula_unit": 0.0, "dimensions_of_bonding": 3, "is_polar": false, "nearest_neighbours_Å": {"Ti–Se": 2.53, "V–Se": 2.58}, "neighbours": {"Ti": "6 Se (3 at 2.53 and 3 at 2.59 Å) and 1 V at 2.95 Å [TiSe₆ octahedron]", "V": "6 Se (3 at 2.58 and 3 at 2.59 Å) and 1 Ti at 2.95 Å [VSe₆ octahedron]", "Se": "2 Ti at 2.53 and 2.59 Å and 2 V at 2.58 and 2.59 Å"}, "shortest_distances_of_other_pairs_Å": {"Ti–Ti": 3.69, "V–V": 3.69}, "lowest_mixture_of_other_formulas": [{"formula": "Ti4VSe8", "space_group": "C2/m", "share_of_atoms": 0.65, "formation_energy_eV_per_atom": -1.308, "structure_is_by_analogy": true}, {"formula": "V3Se4", "space_group": "C2/m", "share_of_atoms": 0.35, "formation_energy_eV_per_atom": -1.047, "structure_is_from": "the Materials Project"}], "energy_above_that_mixture_meV_per_atom": 44}, "structure": {"cell": {"a": 6.389, "c": 17.527}, "sites": [["Ti", "6c", 0, 0, 0.1685], ["V", "6c", 0, 0, 0.3366], ["Se", "18f", -0.0042, 0.3262, 0.2495]], "relaxed_in": "r²SCAN", "before_relaxation": {"source": "a calculated one from the Alexandria database", "space_group": "R-3", "cell": {"a": 6.358, "c": 17.65}, "sites": [["Ti", "6c", 0, 0, 0.1635], ["V", "6c", 0, 0, 0.3353], ["Se", "18f", 0.0023, 0.331, 0.2509]]}}, "notes_on_the_results": {"notes": ["Through its 6 Se, Ti shares a face with 1 V, edges with 3 Ti, and corners with 9 V. Through its 6 Se, V shares a face with 1 Ti, edges with 3 V, and corners with 9 Ti.", "Calculated moments can open a gap as narrow as this crystal's in one that is really a metal, as r²SCAN's do in TaSe₂, though a real gap may also be wider."]}, "run_times": {"relaxation_and_ground_state": ["The learned potential PET-OMat, first guess at the structure, which DFT may not use (10 atoms): 9 s on 4 vCPUs (AMD EPYC).", "r²SCAN single point, 2 runs (10 atoms): 8 s (196 k-points, light settings) and 9 s (4×4×4 k-mesh, spin-polarised) on 4 vCPUs (AMD EPYC).", "r²SCAN single point, 19 runs (spin-polarised): from 4 s (10 atoms, 200 k-points, light settings) to 25 s (20 atoms, 100 k-points, light settings) on 16 vCPUs (AMD EPYC), summing to 4.6 min.", "r²SCAN relaxation, 2 runs (spin-polarised): 16 s (20 atoms, 49 k-points, 5 steps) and 21 s (10 atoms, 6×6×6 k-mesh, 6 steps) on 16 vCPUs (AMD EPYC).", "r²SCAN single point with band energies, 3 runs (20 atoms, 108 k-points, spin-polarised): from 20 s (bands at 19 k-points) to 49 s (bands at 88 k-points) on 16 vCPUs (AMD EPYC), summing to 1.8 min.", "Together these used 1.9 vCPU-hours."]}}